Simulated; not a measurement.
{"formula": "ZrPdZn", "space_group": "Immm", "property": "orbital make-up of the electronic states", "method": {"name": "r²SCAN, with Löwdin's projections of the states", "program": "our DFT code", "known_error": "In our tests on 61 crystals, our DFT code and VASP agreed within 0.05 eV on a centre and 1 point on a share nine times in ten, but another choice of orbitals often changes a share by 10 to 60% of itself, and typically moves a centre by 0.1 eV, or by 0.3 for an early metal's d and 0.7 for a metal's p."}, "notes": ["Our DFT code projects the states on free atoms' orbitals, made orthogonal by Löwdin's method, and our own script averages over energy, so counts and shares are approximate.", "A shell's centre is the mean energy of the middle 80% of its filled states, over all its element's atoms, and its marks are the means around their 10% and 90% points. Its count includes its share of the bonds, so a formally empty shell has one too.", "In our tests against measurement (in arXiv:1505.05245 and arXiv:2007.11150), r²SCAN put the d states of Zn and Cd 1.6 to 3.2 eV too high.", "Energies are from the Fermi level, and states are counted down to −12 eV, or −17 for Zr 4d and Zn 3d. A shell may have gaps between its marks, so its centre is a mean and needn't be a level. Weight in a distant band can pull a mark far out, and the centre too.", "Densities of states are of both spins, and are converged to about 5%, except beside narrow peaks and in dips. Those at the Fermi level are averaged over about 0.1 eV, so beside a steep edge they take in its tail.", "The rest of the states lies in shells that aren't named, such as most elements' outer s, or in no orbital, as between the atoms. Most metals' empty p shells aren't projected on, so their neighbours' counts and shares take in part of that weight."], "caution": "The crystal's structure or ground state is in some doubt; see the notes after the results.", "values": {"filled_shells": {"Zr 4d": {"electrons_per_atom": 3.3, "centre_eV": -1.92, "lower_mark_eV": -5.1, "upper_mark_eV": -0.3}, "Pd 4d": {"electrons_per_atom": 9.3, "centre_eV": -3.27, "lower_mark_eV": -4.6, "upper_mark_eV": -1.9}, "Zn 3d": {"electrons_per_atom": 9.9, "centre_eV": -7.22, "lower_mark_eV": -7.5, "upper_mark_eV": -6.9}}, "states_at_the_fermi_level_per_eV_per_atom": 0.56, "mean_states_per_eV_per_atom_in_ranges_from_the_fermi_level": {"−1.5 to 0 eV": 0.65, "−0.3 to 0 eV": 0.72, "0 to 0.3 eV": 0.46, "0 to 1.5 eV": 0.48}, "shares_at_the_fermi_level_percent": {"Zr 4d": 61, "Pd 4d": 11, "Zn 3d": 1, "the rest": 28}, "states_at_the_fermi_level_per_eV_per_atom_of_its_element": {"Zr 4d": 1.02, "Pd 4d": 0.18, "Zn 3d": 0.009}}, "structure": {"cell": {"a": 4.483, "b": 5.614, "c": 7.925}, "sites": [["Zr", "4g", 0, 0.2543, 0], ["Pd", "4i", 0, 0, 0.326], ["Zn", "4j", 0.5, 0, 0.1625]], "relaxed_in": "r²SCAN", "starting_structure": "a calculated one from the Alexandria database"}, "ground_state": {"method": "r²SCAN", "program": "our DFT code", "energy_above_hull_meV_per_atom": 24, "magnetic_order": "none"}, "repeats": [{"of": "the analysis of the shells", "report": ["Our own script projected VASP's r²SCAN states of our DFT code's structure on free atoms' orbitals, made orthogonal by Löwdin's method, so counts and shares are approximate.", "Filled states per atom, of the shells that this analysis covers, with their centre, and in brackets their mean energies around the 10% and the 90% mark: Zr 4d, 3.3 electrons at −1.93 eV (−5.07 to −0.26); Pd 4d, 9.3 electrons at −3.27 eV (−4.58 to −1.94); Zn 3d, 9.9 electrons at −7.22 eV (−7.49 to −6.90).", "Energies are from the Fermi level, and states are counted down to −12 eV, or −17 for Zr 4d and Zn 3d. A shell may have gaps between its marks, and a little weight in a distant band can pull either one far out."]}, {"of": "the analysis of the Fermi level", "report": ["Our own script projected VASP's r²SCAN states of our DFT code's structure on free atoms' orbitals, made orthogonal by Löwdin's method, so counts and shares are approximate.", "States at the Fermi level, per eV and per atom of each element: Zr 4d 1.034, Pd 4d 0.182 and Zn 3d 0.009. So the states there are 61% Zr 4d, 11% Pd 4d, 1% Zn 3d and 28% in other orbitals.", "All the states, of both spins, per eV and atom: 0.566 at the Fermi level. Below it they average 0.719 over 0.3 eV and 0.653 over 1.5 eV, and above it 0.458 and 0.476.", "Within 1.5 eV of the Fermi level, and averaged over about 0.1 eV, that density is highest (0.91) at −0.35 eV, and stays above half of that from −1.18 to +0.18 eV. It is lowest (0.31) at +0.50 eV."]}], "notes_on_the_results": {"notes": ["Within 1.5 eV of the Fermi level the density of states, per eV and atom and averaged over about 0.1 eV, is highest (0.90) at −0.30 eV. Within 1.5 eV of the Fermi level it is lowest (0.31) at +0.50 eV.", "The remaining notes are on the crystal's structure and ground state.", "The crystal lies 24 meV per atom above another structure of this formula, one from our own calculations in space group P-62m."]}, "run_times": {"this_property": ["Our DFT code, r²SCAN single point with density of states (6 atoms, 10×10×10 k-mesh, 19×19×19 k-mesh for the density of states): 45 s on 16 vCPUs (Intel Xeon)."]}}